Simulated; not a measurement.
{"formula": "CuNpCl6", "space_group": "C2/m", "property": "refractive index and optical absorption", "method": {"name": "r²SCAN+rVV10 by independent particles, moved to HSE06's gap, without excitons, local fields, phonons or spin–orbit coupling", "program": "dft", "known_error": "We have no test on magnets, and in our tests on 54 other crystals with direct gaps over 1.2 eV, it missed the refractive index measured below the gap by 3% on average."}, "notes": ["Spin–orbit coupling, which is left out, splits a partly filled f shell, and may change the gap and this spectrum markedly.", "The onsets share the error of HSE06's gap. We have no test on such magnets, and in our tests on four magnetic dioxides of actinides HSE06 missed the measured gap by 0.3 eV on average.", "Coordinates of k are in the reciprocal axes of the conventional cell.", "The remaining notes are on the crystal's structure and ground state.", "r²SCAN binds monovalent Cu in halides too weakly against divalent Cu and the metal, by 0.3 to 0.5 eV for each Cu atom in our tests against measurement. So it makes the real CuCl, CuBr and CuI unstable, and halides with less Cu too stable.", "A partly filled 5f shell has several states in r²SCAN, and a calculation can end in one that is up to 0.1 eV per atom above the lowest, with another gap and another ranking of the magnetic orders.", "The ground state's moments on neptunium are the spins alone, without the orbital moments that spin–orbit coupling brings. The real moments on neptunium, and their order, may be quite different, or they may vanish.", "r²SCAN puts the filled 5f levels of neptunium too high and the empty ones too low, so the real gap may be much wider than r²SCAN's, as it was by 1.5 to 2 eV in our tests of three dioxides.", "With spin–orbit coupling a gap in r²SCAN+rVV10 is usually too narrow, so it needn't be nearer the real one than the gap without.", "r²SCAN+rVV10 can choose the wrong magnetic order, or give one to a crystal that really has none."], "structure": {"cell": {"a": 6.425, "b": 10.627, "c": 6.425, "beta": 111.05}, "sites": [["Cu", "2a", 0, 0, 0], ["Np", "2d", 0, 0.5, 0.5], ["Cl", "4i", 0.2648, 0, 0.743], ["Cl", "8j", 0.2157, 0.1585, 0.2243]], "relaxed_in": "r²SCAN+rVV10", "starting_structure": "a calculated one from the Alexandria database"}, "values": {"refractive_index_at_long_wavelengths": 1.98, "electronic_permittivity": 3.9, "refractive_index_at_589_nm": 2.13, "refractive_index_at_589_nm_by_polarisation": {"along b": 2.0, "at 33° from a": 2.03, "at 54° from c": 2.34}, "birefringence_at_long_wavelengths": 0.181, "birefringence_at_589_nm": 0.34, "abbe_number": null, "onset_of_direct_absorption_at_1_per_μm_eV": 2.53, "onset_above_band_gap_eV": 0.03, "onset_of_direct_absorption_at_10_per_μm_eV": 2.54, "direct_absorption_at_589_nm_per_μm": 0, "efficiency_of_an_ideal_solar_cell_0.5_μm_thick_by_direct_absorption_percent": 7.4}, "ground_state": {"method": "r²SCAN+rVV10", "program": "dft", "energy_above_hull_meV_per_atom": 31, "magnetic_order": "ferrimagnetic"}, "notes_on_the_results": {"notes": ["Every transition is moved up by 1.71 eV, which makes the least direct gap 2.53 eV, as in HSE06. The band gap in HSE06 is 2.50 eV, and without phonons nothing is absorbed between the two.", "The transition across r²SCAN+rVV10's least direct gap, at the zone-boundary point k = (0.5, 0.5, −0.5), is weak: its Kane energy 2|p|²/m is 0.10 eV, as a mean over polarisations. No transition at that point up to 3.0 eV higher has a mean Kane energy of 1 eV. But absorption is strong just above that gap, so the transition across the least direct gap doesn't describe the edge.", "The polarisations' onsets lie close together: their spread, from where one reaches 1 per μm to where all do, is 0.04 eV.", "Up to 10 eV, the mean ε₂, smoothed by 0.1 eV, has 6 peaks, of which the lowest in energy and the most prominent are 3.2 at 2.6 eV, 2.4 at 4.3 eV, 3.2 at 5.8 eV and 3.2 at 8.8 eV.", "The mean index rises by 0.6930 from 656 to 486 nm, for an Abbe number of 1.6, which doesn't count, since the crystal absorbs at or near those wavelengths.", "Sunlight (AM1.5G) offers 6.2 mA/cm² above the band gap of 2.50 eV, of which a film 500 nm thick on a mirror, with no reflection at its front, absorbs 3.7. With only the radiative loss of a perfect absorber with that gap, a film's efficiency would be 7.4%. That is as uncertain as the absorption near the edge.", "The shift exceeds the gap that it corrects, so the strength of the absorption near the edge is uncertain. Where that absorption is strong, the index is uncertain too, even at long wavelengths. In a magnet one shift for all transitions is crude, and those within an ion's own shell, which colour many such crystals, are missing. Local fields would lower the index and the absorption most for light polarised perpendicular to its layers. In our tests on four layered semiconductors, that index less the one within the layers was 0.2 to 0.6 too high, so a large birefringence may be half the real one, and a small one many times too small or of the wrong sign. With Np, spin–orbit coupling could lower the edge by anything from almost nothing to about 1.2 eV, and no value from this spectrum is corrected for that. If p, d or f levels of Np form a band edge, spin–orbit coupling mixes them, which can brighten a weak or forbidden transition, though not one that parity forbids. r²SCAN+rVV10 misplaces the f levels of Np, so the transitions from or to them are unreliable."]}, "run_times": {"this_property": ["HSE06 single point with band energies, 2 runs (8 atoms, 36 k-points, bands at 8 k-points, spin-polarised): 3.4 to 13 min each on 16 vCPUs (Intel Xeon).", "PBEsol+U single point, 2 runs (8 atoms, 18 k-points, spin-polarised): 8 to 21 s each on 4 vCPUs (Intel Xeon).", "PBEsol+U search for the lowest filling of the orbitals (8 atoms, 18 k-points, spin-polarised, light settings): 24 s on 4 vCPUs (Intel Xeon).", "r²SCAN+rVV10 single point with independent-particle optics, 2 runs (8 atoms, 192 k-points, spin-polarised): 86 s (1 k-point for the optics, 25 empty bands) and 3.8 min (50 empty bands, k·p interpolation between the k-points) on 16 vCPUs (Intel Xeon).", "Together these used 5.8 vCPU-hours."]}}